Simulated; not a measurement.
{"formula": "K2NpBr4Cl2", "space_group": "C2/m", "property": "relaxed structure and formation energy", "method": {"name": "r²SCAN+rVV10", "program": "dft", "known_error": "On compounds of Pa to Cm in our tests, with or without rVV10, it missed over 50 measured formation enthalpies by 0.07 to 0.08 eV per atom and 147 volumes by 2.2% on average."}, "notes": ["A learned potential took the relaxation's first steps, and DFT finished it. No distortion of lower symmetry was looked for, except any that an order of spins or orbitals brings, so the crystal may be unstable against one.", "The values with spin–orbit coupling rest on a further run, with no atom moved and the spins started along c. All the others leave it out. With Pa to Cm we haven't tested the coupling's effect on the formation energy against measurement, and it can differ much between functionals and between programs.", "The hull is built from a list of measured and predicted phases of these elements, in the same method. Most of those were relaxed by a learned potential and then loosely by DFT, which in a few left the potential's cell as it was.", "In our tests the cohesive energies of Th to Cm missed by up to 1 eV per atom.", "The formation energy is relative to bcc K, α-Np, solid Br₂ and Cl₂ molecules.", "Our list of phases has no other structure of this formula, so none was compared.", "A partly filled 5f shell has several states in r²SCAN, and a calculation can end in one that is up to 0.1 eV per atom above the lowest, with another gap and another ranking of the magnetic orders.", "The moments on neptunium are the spins alone, without the orbital moment, which opposes the spin and is usually as large or larger. The real moments on neptunium, and their order, may be quite different, or they may vanish.", "Neptunium has no stable isotope, so this crystal is radioactive.", "Its gap is called direct or indirect in the zone of the magnetic cell, which is twice as large as the crystal's primitive cell and folds its bands. r²SCAN puts the filled 5f levels of neptunium too high and the empty ones too low, so the real gap may be much wider than r²SCAN's, as it was by 1.5 to 2 eV in our tests of three dioxides.", "With spin–orbit coupling a gap in r²SCAN+rVV10 is usually too narrow, so it needn't be nearer the real one than the gap without.", "r²SCAN+rVV10 can choose the wrong magnetic order, or give one to a crystal that really has none."], "values": {"formation_energy_eV_per_atom": -1.986, "energy_above_hull_meV_per_atom": 15, "cohesive_energy_eV_per_atom": 3.69, "band_gap_eV": 1.77, "gap_is_direct": false, "least_direct_gap_eV": 1.8, "density_g_per_cm3": 4.01, "volume_Å3_per_atom": 32.48, "magnetic_order": "antiferromagnetic", "kind_of_order_is_decided_in_this_method": true, "net_moment_μB_per_formula_unit": 0.0, "formation_energy_with_spin_orbit_eV_per_atom": -1.982, "band_gap_with_spin_orbit_eV": 1.64, "dimensions_of_bonding": 3, "is_polar": false, "nearest_neighbours_Å": {"Np–Cl": 2.59, "Np–Br": 2.76, "K–Cl": 3.12}, "neighbours": {"K": "3 Cl (1 at 3.12 and 2 at 3.82 Å) and 8 Br (4 at 3.42 to 3.43 and 4 at 3.98 to 4.01 Å) [1 more Cl at 4.52 Å]", "Np": "2 Cl at 2.59 Å and 4 Br at 2.76 Å [NpCl₂Br₄ octahedron]", "Br": "1 Np at 2.76 Å and 4 K (2 at 3.42 to 3.43 and 2 at 3.98 to 4.01 Å)", "Cl": "1 Np at 2.59 Å and 3 K (1 at 3.12 and 2 at 3.82 Å)"}, "lowest_mixture_of_other_formulas": [{"formula": "K2NpBr6", "space_group": "P2_1/c", "share_of_atoms": 0.667, "formation_energy_eV_per_atom": -1.847, "structure_is_from": "Alexandria"}, {"formula": "K2NpCl6", "space_group": "P2_1/c", "share_of_atoms": 0.333, "formation_energy_eV_per_atom": -2.307, "structure_is_from": "Alexandria"}], "energy_above_that_mixture_meV_per_atom": 15}, "structure": {"cell": {"a": 12.681, "b": 7.553, "c": 7.642, "beta": 127}, "sites": [["K", "4i", 0.2461, 0, 0.7533], ["Np", "2a", 0, 0, 0], ["Br", "8j", 0.0454, 0.2556, 0.2965], ["Cl", "4i", 0.2477, 0, 0.1636]], "relaxed_in": "r²SCAN+rVV10", "before_relaxation": {"source": "a calculated one from the Alexandria database", "space_group": "C2/m", "cell": {"a": 13.361, "b": 7.829, "c": 7.769, "beta": 124.39}, "sites": [["K", "4i", 0.2442, 0, 0.7297], ["Np", "2a", 0, 0, 0], ["Br", "8j", 0.0534, 0.2487, 0.2961], ["Cl", "4i", 0.2255, 0, 0.1191]]}}, "run_times": {"relaxation_and_ground_state": ["The learned potential PET-OMat, first guess at the structure, which DFT may not use (9 atoms): 7 s on 4 vCPUs (AMD EPYC).", "r²SCAN+rVV10 single point, 7 runs (9 atoms): from 44 s (3×3×3 k-mesh, spin-polarised, light settings) to 1.9 min (3×3×3 k-mesh, light settings) on 4 vCPUs (Intel Xeon), summing to 7.8 min.", "r²SCAN+rVV10 single point, 12 runs (spin-polarised): from 19 s (9 atoms, 100 k-points, light settings) to 2.0 min (18 atoms, 64 k-points) on 16 vCPUs (Intel Xeon), summing to 9.2 min.", "r²SCAN+rVV10 relaxation, 3 runs (spin-polarised): from 2.2 min (9 atoms, 3×3×3 k-mesh, 12 steps) to 3.6 min (18 atoms, 18 k-points, 7 steps) on 16 vCPUs (Intel Xeon), summing to 8.3 min.", "r²SCAN+rVV10 single point with band energies, 3 runs (18 atoms, spin-polarised): from 61 s (12 k-points, bands at 13 k-points) to 2.3 min (64 k-points, bands at 46 k-points) on 16 vCPUs (Intel Xeon), summing to 5.4 min.", "r²SCAN+rVV10+SOC single point with band energies, 2 runs (18 atoms, 12 k-points): 3.1 min (bands at 13 k-points) and 32 min (with a search for the band edges over many further k-points) on 16 vCPUs (Intel Xeon).", "Together these used 16 vCPU-hours."]}}